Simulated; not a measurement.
{"material": "ErSb on AlGaAs₂(110)", "family": "semiconductors under one contact", "design": {"semiconductor": "AlGaAs2", "face": "(110)", "contact": "ErSb"}, "name": "ErSb on AlGaAs₂(110)", "semiconductor": "AlGaAs2", "semiconductor_face": "(110)", "contact": "ErSb", "contact_structure": "rock salt", "contact_space_group": "Fm-3m", "spin": "none, so any magnetic order is left out", "terminating_element": null, "segregated_element": null, "method": "Periodic cells of alternating semiconductor and contact, each with two interfaces and its own orientation of the contact, which takes the strain. The learned potential PET-MAD chose each cell's endings and arrangement. Our DFT code then relaxed all but the semiconductor's middle in r²SCAN (PAW, 480 eV). A barrier joins r²SCAN's Fermi level to the bulk's HSE06 band edges through the electrostatic potential in that middle, with spin–orbit coupling in the valence edge. It and the interface energy are means of the cell's two interfaces. The interface energy is against the bulk semiconductor and the strained contact, whose strain energy is the learned potential's, at the chemical potentials given, which are in the middle of any range that is left free, and against the pure element for any added atoms. That with no reservoir has each cell at the potentials that favour it least, of those that the two crystals allow with the difference between the two mixed elements held as given. A relaxation has settled once its forces are under 0.12 eV/Å and the next step promises under 0.03 eV, or once they are under 0.35 eV/Å and two steps have gained under 0.03 eV.", "check_against_measurements": {"summary": "The calculated electron barriers were compared with 84 published values, for cleanly laid metals and a few silicides on 16 semiconductors, and their difference between two semiconductors under one contact was 0.42 eV off (root mean square), or 0.38 eV without two partly finished cases. Diamond, SiC, GaN and ZnO were then set aside, as their barriers had been 0.6 to 1.2 eV off in separate checks of changing the contact, and on the other eleven it was 0.30 eV off, against 0.58 eV for predicting none, with barriers that were 0.16 eV too low on average, and nearly 0.4 eV on ZnS, ZnTe and CdTe. The difference between two contacts on one III–V crystal was worse than predicting none, and so was that between two nitrides or other such compounds on Si or Ge. On Ge, counting a later comparison, six of the seven contacts that were calculated under 0.35 eV measure 0.49 to 0.60. The ordered alloys, InAs, GaSb, AlSb, AlP, BP, BAs, BeTe, CdSe, the polar faces of CdS, compound contacts on any of these but Si and Ge, hole barriers, interface energies and the effect of changing the face are unchecked.", "properties": {"electron barrier": {"bar": "missed, with an error in a change of 0.42 eV, against a bar of 0.40 and 1.50 for predicting no change, once two partly finished cases are counted", "least_change_taken_as_resolved": "0.45 eV"}}, "failed": {"a barrier's change between two contacts on one III–V crystal": "an error in a change of 0.22 eV, against a bar of 0.40 and 0.17 for predicting no change", "a barrier's change between two nitrides or other such compounds on Si or Ge": "an error in a change of 0.36 eV, against a bar of 0.40 and 0.26 for predicting no change"}}, "known_limit": "Where our DFT code holds a lanthanide's 4f shell in the core, it uses pslibrary's PAW files with an added f projector. That projector was set by agreement with VASP, so a repeat in VASP isn't wholly independent.", "notes": ["arsenic's chemical potential is against its layers as r²SCAN relaxed them, which lie much further apart than in grey arsenic", "the 4f electrons of Er are held in the core, as for a trivalent atom", "every interface is clean and at 0 K; the search lets the outer 3 to 4 Å of each crystal mix, which for a reactive metal can take up most or all of the contact, as that may be only 11 Å thick", "the search is short and can miss the lowest arrangement, and the barriers have no image lowering or band bending", "the k-mesh is shifted to leave out the zone's centre, so states at a band's very edge aren't sampled; a negative barrier means that the Fermi level lies in the band, and its size is rough", "VASP supplied the band edges' small steps from the k-mesh to the true extrema, and the spin–orbit shift", "the learned potential was given Y in place of Er", "the two mixed elements' chemical potentials differ as the energies of formation of AlAs and GaAs do, or as nearly as the contact allows", "AlGaAs₂ is an ordered crystal, which stands for the alloy with equal parts", "a parent compound's calculated gap is 0.2 to 0.4 eV too narrow, so this crystal's is probably narrower than the real alloy's"], "caution": "Some of these results are doubtful; see the notes after them.", "electron_barrier_eV": 0.97, "hole_barrier_eV": 0.77, "hse06_band_gap_eV": 1.74, "interface_energy_J_per_m2": 0.67, "interface_energy_with_no_reservoir_J_per_m2": 1.31, "values_are": "means over the cells", "cells_without_a_result": 0, "barrier_standard_error_eV": 0.08, "barrier_standard_error_is": "from the 0.14 eV by which such a contact's cells usually scatter", "chemical_potentials_against_the_elements_eV": {"Al": -0.79, "Ga": -0.45, "As": -0.45, "Er": -1.34, "Sb": -1.34}, "cells": [{"contact_face": "(111)", "contact_strains_percent": [6.9, 4.5], "area_angstrom2": 91.0, "formula": "Al23As53Er25Ga24Sb20", "electron_barrier_eV": 0.96, "hole_barrier_eV": 0.78, "interface_energy_J_per_m2": 0.55, "k_mesh": [4, 2, 1], "largest_force_eV_per_angstrom": 0.116, "relaxation_settled": true, "thickest_mixed_layer_angstrom": 0.6, "contact_atoms": 45, "contact_atoms_over_3.6_angstrom_from_the_semiconductors": 30, "structure_from_the_learned_potential": {"lattice_angstrom": [[-8.029, 0.0, 0.0], [-4.015, -11.333, 0.0], [-2.154, -1.987, 40.551]], "species": ["Sb", "Sb", "Sb", "Sb", "Sb", "Er", "Er", "Er", "Er", "Er", "As", "As", "Al", "As", "As", "As", "As", "As", "Ga", "As", "Ga", "Ga", "Ga", "Al", "Al", "Al", "Al", "As", "As", "As", "As", "Ga", "As", "Ga", "As", "Ga", "As", "Ga", "As", "Al", "Al", "Al", "Al", "As", "As", "As", "As", "Ga", "As", "Ga", "As", "Ga", "As", "Ga", "As", "Al", "Al", "Al", "Al", "As", "As", "As", "As", "Ga", "As", "Ga", "As", "Ga", "As", "Ga", "As", "Al", "Al", "Al", "Al", "As", "As", "As", "As", "Ga", "As", "Ga", "As", "Ga", "As", "Ga", "As", "As", "As", "As", "As", "Al", "Al", "Al", "Al", "Ga", "Ga", "Ga", "As", "Ga", "As", "As", "As", "Al", "Al", "As", "As", "As", "As", "Er", "Er", "Er", "As", "Er", "Er", "Sb", "Sb", "Sb", "Sb", "Sb", "Er", "Er", "Er", "Er", "Er", "Sb", "Sb", "Sb", "Sb", "Sb", "Er", "Er", "Er", "Er", "Er", "Sb", "Sb", "Sb", "Sb", "Sb", "Er", "Er", "Er", "Er", "Er"], "cartesian_positions_angstrom": [[-0.811, -1.493, -14.948], [-4.896, -3.606, -14.991], [-8.731, -10.235, -14.91], [-8.945, -5.754, -14.834], [-4.959, -8.492, -14.642], [-5.93, -1.174, -13.532], [-10.13, -8.125, -13.043], [-6.279, -11.039, -12.986], [-2.525, -3.764, -12.828], [-6.564, -4.829, -12.658], [-8.281, -2.037, -12.304], [-4.008, -6.263, -12.041], [-5.688, -7.973, -12.008], [-3.94, -1.617, -11.797], [-7.909, -7.097, -11.738], [-10.051, -9.826, -10.4], [-5.895, -9.877, -10.273], [-1.937, -4.206, -10.009], [-7.917, -0.042, -10.098], [-6.085, -4.157, -9.948], [-4.082, 0.049, -10.06], [-4.008, -5.473, -9.75], [-8.023, -5.666, -9.722], [-10.075, -8.619, -8.145], [-5.999, -8.541, -8.067], [-2.005, -2.813, -8.049], [-6.024, -2.77, -8.001], [-8.038, -1.388, -8.049], [-3.998, -1.36, -8.031], [-4.006, -7.148, -7.989], [-8.054, -7.234, -7.915], [-8.029, -5.667, -6.022], [-10.037, -9.911, -6.022], [-4.015, -5.667, -6.022], [-6.022, -9.911, -6.022], [-4.015, 0.0, -6.022], [-6.022, -4.245, -6.022], [0.0, 0.0, -6.022], [-2.007, -4.245, -6.022], [-10.037, -8.5, -4.015], [-6.022, -8.5, -4.015], [-6.022, -2.833, -4.015], [-2.007, -2.833, -4.015], [-8.029, -7.089, -4.015], [-4.015, -7.089, -4.015], [-4.015, -1.422, -4.015], [-8.029, -1.422, -4.015], [-8.029, -5.667, -2.007], [-10.037, -9.911, -2.007], [-4.015, -5.667, -2.007], [-6.022, -9.911, -2.007], [-4.015, 0.0, -2.007], [-6.022, -4.245, -2.007], [0.0, 0.0, -2.007], [-2.007, -4.245, -2.007], [-10.037, -8.5, 0.0], [-6.022, -8.5, 0.0], [-6.022, -2.833, 0.0], [-2.007, -2.833, 0.0], [-8.029, -7.089, 0.0], [-4.015, -7.089, 0.0], [-4.015, -1.422, 0.0], [-8.029, -1.422, 0.0], [-8.029, -5.667, 2.007], [-10.037, -9.911, 2.007], [-4.015, -5.667, 2.007], [-6.022, -9.911, 2.007], [-4.015, 0.0, 2.007], [-6.022, -4.245, 2.007], [0.0, 0.0, 2.007], [-2.007, -4.245, 2.007], [-10.037, -8.5, 4.015], [-6.022, -8.5, 4.015], [-6.022, -2.833, 4.015], [-2.007, -2.833, 4.015], [-8.029, -7.089, 4.015], [-4.015, -7.089, 4.015], [-4.015, -1.422, 4.015], [-8.029, -1.422, 4.015], [-8.029, -5.667, 6.022], [-10.037, -9.911, 6.022], [-4.015, -5.667, 6.022], [-6.022, -9.911, 6.022], [-4.015, 0.0, 6.022], [-6.022, -4.245, 6.022], [0.0, 0.0, 6.022], [-2.007, -4.245, 6.022], [-7.977, -7.165, 7.98], [-8.047, -1.41, 7.983], [-4.009, -7.128, 8.021], [-4.059, -1.371, 8.073], [-2.034, -2.763, 7.945], [-10.014, -8.52, 8.052], [-6.059, -2.842, 8.079], [-5.984, -8.603, 8.133], [-4.132, -5.548, 9.88], [-7.953, -5.753, 9.951], [-8.112, -0.017, 9.985], [-1.958, -4.342, 9.811], [-3.902, 0.108, 10.07], [-10.131, -9.919, 10.132], [-6.084, -4.155, 10.153], [-5.967, -9.771, 10.343], [-1.712, -2.528, 11.309], [-10.626, -8.137, 11.822], [-8.36, -7.19, 11.938], [-7.664, -1.57, 11.982], [-3.723, -1.473, 12.069], [-4.096, -6.192, 12.229], [-5.531, -3.602, 13.019], [-9.461, -11.019, 13.363], [-6.078, -7.924, 13.329], [-3.733, -9.507, 13.638], [-9.719, -5.542, 13.755], [-1.468, -0.802, 13.996], [-6.949, -5.532, 15.241], [-2.975, -3.271, 15.305], [-7.179, -10.072, 15.356], [-6.81, -1.328, 15.496], [-2.894, -7.749, 15.496], [-4.266, -1.078, 17.154], [-4.147, -10.125, 17.015], [-8.238, -7.824, 17.103], [-4.406, -5.512, 17.066], [-8.341, -3.4, 17.086], [-9.627, -10.122, 18.84], [-5.61, -7.891, 18.781], [-9.716, -5.634, 18.793], [-5.658, -3.325, 18.849], [-1.57, -1.055, 18.793], [-2.968, -3.326, 20.527], [-6.969, -1.042, 20.559], [-6.936, -10.172, 20.525], [-2.995, -7.883, 20.534], [-6.995, -5.615, 20.495], [-4.292, -1.05, 22.303], [-4.313, -10.128, 22.31], [-8.28, -7.895, 22.227], [-4.359, -5.62, 22.243], [-8.354, -3.335, 22.228], [-9.697, -5.706, 23.894], [-5.697, -3.331, 23.864], [-1.617, -1.068, 24.0], [-9.624, -9.99, 24.031], [-5.663, -7.908, 24.049]]}, "structure_relaxed_in_r2scan": {"lattice_angstrom": [[-8.029, 0.0, 0.0], [-4.015, -11.333, 0.0], [-2.164, -1.972, 40.373]], "species": ["Sb", "Sb", "Sb", "Sb", "Sb", "Er", "Er", "Er", "Er", "Er", "As", "As", "Al", "As", "As", "As", "As", "As", "Ga", "As", "Ga", "Ga", "Ga", "Al", "Al", "Al", "Al", "As", "As", "As", "As", "Ga", "As", "Ga", "As", "Ga", "As", "Ga", "As", "Al", "Al", "Al", "Al", "As", "As", "As", "As", "Ga", "As", "Ga", "As", "Ga", "As", "Ga", "As", "Al", "Al", "Al", "Al", "As", "As", "As", "As", "Ga", "As", "Ga", "As", "Ga", "As", "Ga", "As", "Al", "Al", "Al", "Al", "As", "As", "As", "As", "Ga", "As", "Ga", "As", "Ga", "As", "Ga", "As", "As", "As", "As", "As", "Al", "Al", "Al", "Al", "Ga", "Ga", "Ga", "As", "Ga", "As", "As", "As", "Al", "Al", "As", "As", "As", "As", "Er", "Er", "Er", "As", "Er", "Er", "Sb", "Sb", "Sb", "Sb", "Sb", "Er", "Er", "Er", "Er", "Er", "Sb", "Sb", "Sb", "Sb", "Sb", "Er", "Er", "Er", "Er", "Er", "Sb", "Sb", "Sb", "Sb", "Sb", "Er", "Er", "Er", "Er", "Er"], "cartesian_positions_angstrom": [[-0.791, -1.509, -14.917], [-4.855, -3.64, -14.949], [-8.736, -10.269, -14.827], [-8.93, -5.76, -14.786], [-4.943, -8.546, -14.618], [-5.922, -1.254, -13.558], [-10.116, -8.113, -13.004], [-6.279, -11.087, -12.951], [-2.484, -3.724, -12.817], [-6.537, -4.842, -12.619], [-8.252, -1.997, -12.231], [-3.994, -6.264, -12.06], [-5.679, -7.984, -12.032], [-3.954, -1.62, -11.799], [-7.89, -7.108, -11.736], [-10.069, -9.816, -10.387], [-5.9, -9.873, -10.274], [-1.954, -4.202, -10.007], [-7.934, -0.061, -10.129], [-6.098, -4.143, -9.949], [-4.081, 0.063, -10.076], [-4.022, -5.468, -9.774], [-8.027, -5.656, -9.744], [-10.085, -8.612, -8.145], [-6.003, -8.533, -8.063], [-2.0, -2.804, -8.052], [-6.031, -2.76, -8.001], [-8.04, -1.377, -8.043], [-3.999, -1.349, -8.041], [-4.013, -7.134, -8.0], [-8.061, -7.221, -7.93], [-8.029, -5.667, -6.022], [-10.037, -9.911, -6.022], [-4.015, -5.667, -6.022], [-6.022, -9.911, -6.022], [-4.015, 0.0, -6.022], [-6.022, -4.245, -6.022], [0.0, 0.0, -6.022], [-2.007, -4.245, -6.022], [-10.037, -8.5, -4.015], [-6.022, -8.5, -4.015], [-6.022, -2.833, -4.015], [-2.007, -2.833, -4.015], [-8.029, -7.089, -4.015], [-4.015, -7.089, -4.015], [-4.015, -1.422, -4.015], [-8.029, -1.422, -4.015], [-8.029, -5.667, -2.007], [-10.037, -9.911, -2.007], [-4.015, -5.667, -2.007], [-6.022, -9.911, -2.007], [-4.015, 0.0, -2.007], [-6.022, -4.245, -2.007], [0.0, 0.0, -2.007], [-2.007, -4.245, -2.007], [-10.037, -8.5, 0.0], [-6.022, -8.5, 0.0], [-6.022, -2.833, 0.0], [-2.007, -2.833, 0.0], [-8.029, -7.089, 0.0], [-4.015, -7.089, 0.0], [-4.015, -1.422, 0.0], [-8.029, -1.422, 0.0], [-8.029, -5.667, 2.007], [-10.037, -9.911, 2.007], [-4.015, -5.667, 2.007], [-6.022, -9.911, 2.007], [-4.015, 0.0, 2.007], [-6.022, -4.245, 2.007], [0.0, 0.0, 2.007], [-2.007, -4.245, 2.007], [-10.037, -8.5, 4.015], [-6.022, -8.5, 4.015], [-6.022, -2.833, 4.015], [-2.007, -2.833, 4.015], [-8.029, -7.089, 4.015], [-4.015, -7.089, 4.015], [-4.015, -1.422, 4.015], [-8.029, -1.422, 4.015], [-8.029, -5.667, 6.022], [-10.037, -9.911, 6.022], [-4.015, -5.667, 6.022], [-6.022, -9.911, 6.022], [-4.015, 0.0, 6.022], [-6.022, -4.245, 6.022], [0.0, 0.0, 6.022], [-2.007, -4.245, 6.022], [-7.983, -7.148, 7.996], [-8.042, -1.401, 7.988], [-4.007, -7.112, 8.034], [-4.058, -1.362, 8.084], [-2.028, -2.758, 7.951], [-10.019, -8.516, 8.049], [-6.058, -2.841, 8.088], [-5.986, -8.591, 8.132], [-4.115, -5.529, 9.912], [-7.965, -5.745, 9.987], [-8.13, -0.004, 9.998], [-1.954, -4.313, 9.842], [-3.909, 0.12, 10.093], [-10.137, -9.908, 10.127], [-6.083, -4.158, 10.163], [-5.972, -9.749, 10.339], [-1.716, -2.531, 11.388], [-10.606, -8.143, 11.854], [-8.357, -7.178, 11.967], [-7.658, -1.536, 11.994], [-3.725, -1.428, 12.101], [-4.068, -6.169, 12.272], [-5.49, -3.598, 13.031], [-9.508, -11.063, 13.454], [-6.064, -7.878, 13.35], [-3.735, -9.496, 13.626], [-9.714, -5.603, 13.839], [-1.458, -0.771, 14.011], [-6.936, -5.54, 15.247], [-2.959, -3.268, 15.281], [-7.174, -10.068, 15.329], [-6.828, -1.352, 15.524], [-2.909, -7.794, 15.547], [-4.262, -1.092, 17.152], [-4.202, -10.16, 17.04], [-8.224, -7.845, 17.123], [-4.405, -5.504, 17.073], [-8.343, -3.421, 17.084], [-9.632, -10.14, 18.797], [-5.599, -7.888, 18.763], [-9.704, -5.648, 18.758], [-5.656, -3.338, 18.817], [-1.588, -1.071, 18.762], [-2.984, -3.346, 20.501], [-6.973, -1.054, 20.495], [-6.954, -10.158, 20.485], [-2.961, -7.89, 20.496], [-6.981, -5.626, 20.471], [-4.294, -1.058, 22.222], [-4.31, -10.136, 22.229], [-8.279, -7.913, 22.174], [-4.345, -5.626, 22.184], [-8.344, -3.344, 22.149], [-9.668, -5.721, 23.806], [-5.7, -3.33, 23.763], [-1.596, -1.071, 23.885], [-9.643, -10.025, 23.935], [-5.644, -7.914, 23.942]]}}, {"contact_face": "(110)", "contact_strains_percent": [6.9, 6.7], "area_angstrom2": 91.0, "formula": "Al22As51Er21Ga24Sb16", "electron_barrier_eV": 0.96, "hole_barrier_eV": 0.77, "interface_energy_J_per_m2": 0.58, "k_mesh": [4, 2, 1], "largest_force_eV_per_angstrom": 0.053, "relaxation_settled": true, "thickest_mixed_layer_angstrom": 1.2, "contact_atoms": 37, "contact_atoms_over_3.6_angstrom_from_the_semiconductors": 20, "structure_from_the_learned_potential": {"lattice_angstrom": [[8.029, 0.0, 0.0], [0.0, 11.333, 0.0], [-3.358, -2.901, 37.734]], "species": ["Sb", "Sb", "Sb", "Er", "Er", "Er", "As", "Er", "As", "Er", "Er", "As", "As", "As", "Al", "As", "As", "Ga", "Ga", "As", "Ga", "Ga", "Al", "Al", "Al", "Al", "As", "As", "As", "As", "Ga", "As", "Ga", "As", "Ga", "As", "Ga", "As", "Al", "Al", "Al", "Al", "As", "As", "As", "As", "Ga", "As", "Ga", "As", "Ga", "As", "Ga", "As", "Al", "Al", "Al", "Al", "As", "As", "As", "As", "Ga", "As", "Ga", "As", "Ga", "As", "Ga", "As", "Al", "Al", "Al", "Al", "As", "As", "As", "As", "Ga", "As", "Ga", "As", "Ga", "As", "Ga", "As", "As", "As", "As", "Al", "As", "Al", "Al", "Al", "Ga", "Ga", "As", "Ga", "As", "Ga", "As", "As", "As", "Al", "Sb", "Er", "Er", "As", "Er", "As", "Er", "Er", "Sb", "Sb", "Er", "Sb", "Er", "Er", "Er", "Sb", "Sb", "Sb", "Er", "Er", "Er", "Sb", "Sb", "Sb", "Er", "Er", "Er", "Sb", "Sb", "Sb"], "cartesian_positions_angstrom": [[6.415, 3.228, -14.747], [1.108, 11.02, -14.591], [4.048, 7.185, -14.476], [3.847, 1.467, -14.334], [6.374, 9.254, -14.482], [1.878, 5.012, -13.851], [0.185, 7.27, -13.75], [6.045, 5.485, -12.667], [4.967, 10.77, -12.561], [2.458, 9.072, -12.605], [7.376, 1.378, -12.526], [3.842, 3.792, -11.994], [0.235, 3.959, -11.724], [1.786, 11.526, -11.067], [2.084, 2.674, -10.65], [5.986, 7.077, -10.293], [2.01, 7.187, -10.273], [4.249, 11.198, -10.191], [3.925, 5.606, -10.086], [6.058, 1.539, -9.985], [0.033, 5.704, -9.961], [7.942, 11.408, -9.552], [2.058, 8.392, -8.122], [5.956, 8.35, -8.132], [2.027, 2.893, -8.058], [6.038, 2.905, -7.972], [4.02, 9.869, -8.102], [4.028, 4.286, -7.997], [0.015, 4.29, -7.961], [8.015, 9.714, -7.907], [8.029, 0.0, -6.022], [6.022, 7.089, -6.022], [8.029, 5.667, -6.022], [6.022, 1.422, -6.022], [4.015, 0.0, -6.022], [2.007, 7.089, -6.022], [4.015, 5.667, -6.022], [2.007, 1.422, -6.022], [6.022, 8.5, -4.015], [6.022, 2.833, -4.015], [2.007, 8.5, -4.015], [2.007, 2.833, -4.015], [8.029, 9.911, -4.015], [8.029, 4.245, -4.015], [4.015, 9.911, -4.015], [4.015, 4.245, -4.015], [8.029, 0.0, -2.007], [6.022, 7.089, -2.007], [8.029, 5.667, -2.007], [6.022, 1.422, -2.007], [4.015, 0.0, -2.007], [2.007, 7.089, -2.007], [4.015, 5.667, -2.007], [2.007, 1.422, -2.007], [6.022, 8.5, 0.0], [6.022, 2.833, 0.0], [2.007, 8.5, 0.0], [2.007, 2.833, 0.0], [8.029, 9.911, 0.0], [8.029, 4.245, 0.0], [4.015, 9.911, 0.0], [4.015, 4.245, 0.0], [8.029, 0.0, 2.007], [6.022, 7.089, 2.007], [8.029, 5.667, 2.007], [6.022, 1.422, 2.007], [4.015, 0.0, 2.007], [2.007, 7.089, 2.007], [4.015, 5.667, 2.007], [2.007, 1.422, 2.007], [6.022, 8.5, 4.015], [6.022, 2.833, 4.015], [2.007, 8.5, 4.015], [2.007, 2.833, 4.015], [8.029, 9.911, 4.015], [8.029, 4.245, 4.015], [4.015, 9.911, 4.015], [4.015, 4.245, 4.015], [8.029, 0.0, 6.022], [6.022, 7.089, 6.022], [8.029, 5.667, 6.022], [6.022, 1.422, 6.022], [4.015, 0.0, 6.022], [2.007, 7.089, 6.022], [4.015, 5.667, 6.022], [2.007, 1.422, 6.022], [0.018, 4.222, 7.938], [4.022, 9.866, 7.991], [8.031, 9.822, 8.036], [5.95, 2.92, 7.939], [3.98, 4.342, 8.129], [2.057, 8.472, 8.095], [2.056, 2.8, 8.093], [5.991, 8.439, 8.101], [8.022, 0.336, 9.583], [8.008, 5.766, 9.779], [5.83, 1.316, 9.732], [3.941, 10.966, 10.184], [2.084, 1.365, 10.1], [4.146, 5.632, 10.297], [2.086, 7.107, 10.277], [6.056, 7.243, 10.294], [0.087, 4.138, 11.539], [6.268, 2.59, 11.701], [4.17, 4.074, 12.576], [4.57, 9.937, 12.839], [7.648, 6.552, 12.78], [2.085, 8.059, 12.734], [1.545, 2.24, 12.79], [7.041, 0.574, 13.046], [0.448, 10.099, 14.695], [3.228, 6.113, 14.771], [3.155, 0.475, 14.799], [5.906, 8.055, 14.818], [5.822, 2.386, 14.943], [0.517, 4.338, 14.952], [1.847, 2.441, 16.946], [4.485, 9.917, 16.946], [7.206, 6.147, 16.942], [4.503, 4.298, 17.047], [7.171, 0.508, 16.989], [1.826, 8.093, 16.807], [5.902, 2.351, 19.155], [0.487, 9.957, 19.002], [3.11, 6.27, 19.044], [0.497, 4.283, 19.075], [3.184, 0.508, 18.972], [5.85, 8.036, 18.989], [1.817, 2.325, 21.082], [4.539, 9.937, 21.055], [7.135, 6.135, 21.132], [4.521, 4.278, 21.238], [7.2, 0.462, 21.268], [1.724, 8.109, 21.103]]}, "structure_relaxed_in_r2scan": {"lattice_angstrom": [[8.029, 0.0, 0.0], [0.0, 11.333, 0.0], [-3.379, -2.916, 37.59]], "species": ["Sb", "Sb", "Sb", "Er", "Er", "Er", "As", "Er", "As", "Er", "Er", "As", "As", "As", "Al", "As", "As", "Ga", "Ga", "As", "Ga", "Ga", "Al", "Al", "Al", "Al", "As", "As", "As", "As", "Ga", "As", "Ga", "As", "Ga", "As", "Ga", "As", "Al", "Al", "Al", "Al", "As", "As", "As", "As", "Ga", "As", "Ga", "As", "Ga", "As", "Ga", "As", "Al", "Al", "Al", "Al", "As", "As", "As", "As", "Ga", "As", "Ga", "As", "Ga", "As", "Ga", "As", "Al", "Al", "Al", "Al", "As", "As", "As", "As", "Ga", "As", "Ga", "As", "Ga", "As", "Ga", "As", "As", "As", "As", "Al", "As", "Al", "Al", "Al", "Ga", "Ga", "As", "Ga", "As", "Ga", "As", "As", "As", "Al", "Sb", "Er", "Er", "As", "Er", "As", "Er", "Er", "Sb", "Sb", "Er", "Sb", "Er", "Er", "Er", "Sb", "Sb", "Sb", "Er", "Er", "Er", "Sb", "Sb", "Sb", "Er", "Er", "Er", "Sb", "Sb", "Sb"], "cartesian_positions_angstrom": [[6.381, 3.219, -14.726], [1.095, 10.993, -14.568], [4.049, 7.192, -14.418], [3.846, 1.45, -14.307], [6.375, 9.234, -14.426], [1.875, 5.024, -13.825], [0.16, 7.245, -13.686], [6.023, 5.468, -12.646], [4.952, 10.76, -12.565], [2.439, 9.06, -12.602], [7.361, 1.395, -12.522], [3.823, 3.798, -11.994], [0.213, 3.951, -11.739], [1.796, 11.533, -11.1], [2.062, 2.669, -10.668], [5.996, 7.081, -10.296], [2.023, 7.183, -10.276], [4.247, 11.176, -10.19], [3.943, 5.598, -10.082], [6.05, 1.525, -10.0], [0.037, 5.7, -9.965], [7.971, 11.434, -9.535], [2.066, 8.396, -8.123], [5.963, 8.348, -8.132], [2.011, 2.872, -8.078], [6.042, 2.902, -7.983], [4.032, 9.872, -8.09], [4.017, 4.278, -8.003], [0.018, 4.296, -7.964], [8.02, 9.718, -7.912], [8.029, 0.0, -6.022], [6.022, 7.089, -6.022], [8.029, 5.667, -6.022], [6.022, 1.422, -6.022], [4.015, 0.0, -6.022], [2.007, 7.089, -6.022], [4.015, 5.667, -6.022], [2.007, 1.422, -6.022], [6.022, 8.5, -4.015], [6.022, 2.833, -4.015], [2.007, 8.5, -4.015], [2.007, 2.833, -4.015], [8.029, 9.911, -4.015], [8.029, 4.245, -4.015], [4.015, 9.911, -4.015], [4.015, 4.245, -4.015], [8.029, 0.0, -2.007], [6.022, 7.089, -2.007], [8.029, 5.667, -2.007], [6.022, 1.422, -2.007], [4.015, 0.0, -2.007], [2.007, 7.089, -2.007], [4.015, 5.667, -2.007], [2.007, 1.422, -2.007], [6.022, 8.5, 0.0], [6.022, 2.833, 0.0], [2.007, 8.5, 0.0], [2.007, 2.833, 0.0], [8.029, 9.911, 0.0], [8.029, 4.245, 0.0], [4.015, 9.911, 0.0], [4.015, 4.245, 0.0], [8.029, 0.0, 2.007], [6.022, 7.089, 2.007], [8.029, 5.667, 2.007], [6.022, 1.422, 2.007], [4.015, 0.0, 2.007], [2.007, 7.089, 2.007], [4.015, 5.667, 2.007], [2.007, 1.422, 2.007], [6.022, 8.5, 4.015], [6.022, 2.833, 4.015], [2.007, 8.5, 4.015], [2.007, 2.833, 4.015], [8.029, 9.911, 4.015], [8.029, 4.245, 4.015], [4.015, 9.911, 4.015], [4.015, 4.245, 4.015], [8.029, 0.0, 6.022], [6.022, 7.089, 6.022], [8.029, 5.667, 6.022], [6.022, 1.422, 6.022], [4.015, 0.0, 6.022], [2.007, 7.089, 6.022], [4.015, 5.667, 6.022], [2.007, 1.422, 6.022], [0.03, 4.227, 7.941], [4.027, 9.881, 7.999], [8.033, 9.826, 8.034], [5.964, 2.92, 7.95], [3.986, 4.344, 8.124], [2.061, 8.478, 8.102], [2.06, 2.794, 8.106], [5.991, 8.44, 8.107], [8.025, 0.328, 9.616], [7.991, 5.764, 9.795], [5.832, 1.326, 9.746], [3.969, 10.982, 10.21], [2.1, 1.358, 10.117], [4.15, 5.631, 10.301], [2.078, 7.093, 10.288], [6.045, 7.257, 10.308], [0.077, 4.14, 11.568], [6.27, 2.59, 11.722], [4.166, 4.082, 12.583], [4.53, 9.908, 12.847], [7.621, 6.531, 12.79], [2.058, 8.024, 12.711], [1.554, 2.241, 12.784], [7.042, 0.562, 13.048], [0.417, 10.106, 14.714], [3.196, 6.107, 14.746], [3.147, 0.463, 14.77], [5.9, 8.061, 14.798], [5.832, 2.343, 14.927], [0.526, 4.327, 14.954], [1.858, 2.44, 16.93], [4.488, 9.924, 16.922], [7.2, 6.153, 16.898], [4.512, 4.286, 17.006], [7.184, 0.508, 16.971], [1.832, 8.094, 16.778], [5.892, 2.338, 19.111], [0.483, 9.952, 18.971], [3.114, 6.256, 18.988], [0.494, 4.277, 19.02], [3.189, 0.509, 18.922], [5.854, 8.046, 18.929], [1.802, 2.335, 21.021], [4.529, 9.929, 20.994], [7.177, 6.165, 21.032], [4.545, 4.276, 21.191], [7.191, 0.459, 21.198], [1.745, 8.086, 21.034]]}}, {"contact_face": "(100)", "contact_strains_percent": [3.5, -2.6], "area_angstrom2": 113.8, "formula": "Al35As75Er32Ga41Sb29", "electron_barrier_eV": 0.99, "hole_barrier_eV": 0.75, "interface_energy_J_per_m2": 0.89, "rough_electron_barriers_at_the_semiconductors_upper_and_lower_faces_from_the_field_in_its_middle_eV": [0.94, 1.04], "k_mesh": [4, 2, 1], "largest_force_eV_per_angstrom": 0.081, "relaxation_settled": true, "thickest_mixed_layer_angstrom": 2.5, "contact_atoms": 61, "contact_atoms_over_3.6_angstrom_from_the_semiconductors": 38, "structure_from_the_learned_potential": {"lattice_angstrom": [[-8.029, 5.667, 0.0], [-4.015, -11.333, 0.0], [-3.733, -3.56, 46.51]], "species": ["Er", "Sb", "As", "Er", "Sb", "Er", "Sb", "Sb", "Er", "Sb", "Er", "Er", "Ga", "Er", "As", "As", "As", "As", "Ga", "Ga", "Ga", "Ga", "Al", "Al", "Al", "Al", "As", "As", "As", "As", "Al", "As", "As", "As", "As", "As", "As", "Ga", "Ga", "Ga", "Ga", "Ga", "Al", "Al", "Al", "Al", "Al", "As", "As", "As", "As", "As", "Ga", "As", "Ga", "As", "Ga", "As", "Ga", "As", "Ga", "As", "Al", "Al", "Al", "Al", "Al", "As", "As", "As", "As", "As", "Ga", "As", "Ga", "As", "Ga", "As", "Ga", "As", "Ga", "As", "Al", "Al", "Al", "Al", "Al", "As", "As", "As", "As", "As", "Ga", "As", "Ga", "As", "Ga", "As", "Ga", "As", "Ga", "As", "Al", "Al", "Al", "Al", "Al", "As", "As", "As", "As", "As", "Ga", "As", "Ga", "As", "Ga", "As", "Ga", "As", "Ga", "As", "As", "As", "As", "As", "As", "Al", "Al", "Al", "Al", "Al", "Ga", "Ga", "Ga", "As", "Ga", "Ga", "As", "As", "As", "As", "Al", "As", "As", "Al", "As", "Al", "As", "Al", "Al", "As", "Ga", "Ga", "As", "As", "Ga", "As", "As", "As", "Er", "Ga", "Ga", "Ga", "Sb", "Er", "Er", "Er", "Sb", "Er", "Er", "Er", "Sb", "Sb", "Sb", "Sb", "Er", "Er", "Er", "Er", "Er", "Er", "Sb", "Sb", "Sb", "Sb", "Sb", "Sb", "Er", "Er", "Er", "Er", "Er", "Er", "Sb", "Sb", "Sb", "Sb", "Sb", "Sb", "Er", "Er", "Er", "Er", "Er", "Er", "Sb", "Sb", "Sb", "Sb", "Sb", "Sb"], "cartesian_positions_angstrom": [[-9.544, -1.041, -17.218], [-8.395, 1.826, -17.008], [-10.402, -3.793, -16.917], [-5.347, 1.066, -16.926], [-2.426, -0.246, -16.605], [-7.232, 4.723, -16.818], [-4.438, -5.896, -16.764], [-8.228, -7.478, -16.73], [-5.326, -8.725, -16.724], [-6.55, -1.704, -16.721], [-7.476, -4.59, -16.735], [-3.494, -3.042, -16.543], [-10.03, -4.378, -14.474], [-7.841, 0.093, -14.341], [-2.178, -4.054, -14.147], [-5.645, 1.655, -14.153], [-6.082, -4.226, -14.122], [-5.773, -9.56, -13.928], [-8.043, -5.735, -13.987], [-8.088, 5.724, -13.954], [-4.074, -5.512, -13.883], [-3.648, 0.284, -13.928], [-10.049, -2.931, -12.261], [-6.073, -2.823, -12.092], [-2.057, -2.866, -12.036], [-5.984, 2.834, -12.054], [-4.006, -1.398, -12.127], [-3.943, -7.078, -12.014], [-8.051, 4.187, -12.057], [-8.082, -1.475, -12.041], [-5.969, -8.392, -11.871], [-8.026, -7.065, -11.966], [-10.065, -4.231, -10.122], [-5.976, -4.22, -10.056], [-6.039, 1.397, -10.058], [-1.981, -4.237, -10.009], [-2.0, 1.398, -9.991], [-8.017, 5.636, -10.037], [-8.046, -0.056, -10.032], [-3.969, -5.649, -10.008], [-4.025, -0.008, -10.071], [-8.026, -5.586, -10.013], [-10.045, -2.854, -8.063], [-6.018, 2.82, -8.042], [-6.011, -2.833, -8.031], [-2.003, -2.822, -8.015], [-6.028, -8.496, -8.013], [-8.034, -7.077, -8.043], [-4.012, -7.097, -8.025], [-8.018, 4.235, -8.021], [-4.013, -1.416, -8.043], [-8.034, -1.445, -8.015], [-8.029, -5.667, -6.022], [-6.022, 1.422, -6.022], [-8.029, 0.0, -6.022], [-10.037, -4.245, -6.022], [-4.015, -5.667, -6.022], [-6.022, -9.911, -6.022], [-4.015, 0.0, -6.022], [-6.022, -4.245, -6.022], [0.0, 0.0, -6.022], [-2.007, -4.245, -6.022], [-6.022, 2.833, -4.015], [-10.037, -2.833, -4.015], [-6.022, -8.5, -4.015], [-6.022, -2.833, -4.015], [-2.007, -2.833, -4.015], [-8.029, -7.089, -4.015], [-8.029, -1.422, -4.015], [-4.015, -7.089, -4.015], [-4.015, -1.422, -4.015], [-8.029, 4.245, -4.015], [-8.029, -5.667, -2.007], [-6.022, 1.422, -2.007], [-8.029, 0.0, -2.007], [-10.037, -4.245, -2.007], [-4.015, -5.667, -2.007], [-6.022, -9.911, -2.007], [-4.015, 0.0, -2.007], [-6.022, -4.245, -2.007], [0.0, 0.0, -2.007], [-2.007, -4.245, -2.007], [-6.022, 2.833, 0.0], [-10.037, -2.833, 0.0], [-6.022, -8.5, 0.0], [-6.022, -2.833, 0.0], [-2.007, -2.833, 0.0], [-8.029, -7.089, 0.0], [-8.029, -1.422, 0.0], [-4.015, -7.089, 0.0], [-4.015, -1.422, 0.0], [-8.029, 4.245, 0.0], [-8.029, -5.667, 2.007], [-6.022, 1.422, 2.007], [-8.029, 0.0, 2.007], [-10.037, -4.245, 2.007], [-4.015, -5.667, 2.007], [-6.022, -9.911, 2.007], [-4.015, 0.0, 2.007], [-6.022, -4.245, 2.007], [0.0, 0.0, 2.007], [-2.007, -4.245, 2.007], [-6.022, 2.833, 4.015], [-10.037, -2.833, 4.015], [-6.022, -8.5, 4.015], [-6.022, -2.833, 4.015], [-2.007, -2.833, 4.015], [-8.029, -7.089, 4.015], [-8.029, -1.422, 4.015], [-4.015, -7.089, 4.015], [-4.015, -1.422, 4.015], [-8.029, 4.245, 4.015], [-8.029, -5.667, 6.022], [-6.022, 1.422, 6.022], [-8.029, 0.0, 6.022], [-10.037, -4.245, 6.022], [-4.015, -5.667, 6.022], [-6.022, -9.911, 6.022], [-4.015, 0.0, 6.022], [-6.022, -4.245, 6.022], [0.0, 0.0, 6.022], [-2.007, -4.245, 6.022], [-4.025, -7.124, 8.002], [-8.041, -7.093, 8.006], [-8.029, 4.256, 8.052], [-4.017, -1.412, 8.052], [-8.021, -1.428, 8.068], [-2.009, -2.822, 8.01], [-6.046, -8.505, 8.018], [-6.01, -2.836, 8.029], [-6.035, 2.827, 8.032], [-10.028, -2.845, 8.044], [-8.016, -5.632, 9.964], [-4.057, -5.73, 10.004], [-8.058, 5.702, 10.055], [-2.017, -4.347, 9.951], [-4.025, -0.002, 10.085], [-7.986, -0.034, 10.116], [-2.034, 1.427, 10.032], [-6.012, -4.224, 10.054], [-6.032, 1.441, 10.069], [-10.021, -4.227, 10.082], [-2.074, -2.874, 11.839], [-8.039, -7.077, 11.921], [-3.976, -7.254, 11.987], [-6.125, 2.974, 11.989], [-8.145, 4.354, 12.101], [-6.073, -8.559, 12.066], [-4.032, -1.359, 12.147], [-5.977, -2.856, 12.127], [-9.891, -2.863, 12.145], [-7.943, -1.339, 12.24], [-4.086, -5.476, 13.55], [-7.9, -5.691, 13.939], [-2.136, -4.155, 14.056], [-5.958, -4.221, 14.184], [-8.051, 0.277, 14.22], [-6.238, 2.035, 14.231], [-2.224, 1.625, 14.246], [-9.718, -4.049, 14.272], [-2.078, -1.252, 14.392], [-4.506, 0.27, 14.556], [-11.481, -5.687, 14.625], [-7.939, -8.067, 15.055], [-8.152, 0.043, 16.993], [-9.242, -2.802, 17.05], [-3.189, -4.457, 17.015], [-7.1, 2.928, 17.133], [-4.152, -7.286, 16.998], [-5.087, -10.123, 17.143], [-5.09, -0.802, 17.388], [-7.142, -6.362, 17.498], [-6.195, -3.545, 17.406], [-2.075, -1.663, 17.377], [-10.154, -5.608, 17.431], [-4.112, 2.067, 17.493], [-4.081, -7.354, 20.204], [-10.156, -5.489, 20.457], [-4.133, 2.104, 20.508], [-2.099, -1.696, 20.435], [-8.154, 0.178, 20.33], [-6.113, -3.58, 20.479], [-7.148, 2.994, 20.336], [-5.124, -0.734, 20.447], [-3.094, -4.522, 20.261], [-9.142, -2.653, 20.27], [-7.113, -6.412, 20.523], [-5.13, -10.181, 20.288], [-5.125, -10.197, 23.346], [-7.143, 3.02, 23.476], [-5.134, -0.772, 23.547], [-3.106, -4.54, 23.429], [-9.149, -2.639, 23.41], [-7.149, -6.428, 23.602], [-8.136, 0.189, 23.471], [-6.128, -3.603, 23.573], [-4.13, -7.359, 23.379], [-10.152, -5.474, 23.538], [-4.134, 2.068, 23.572], [-2.12, -1.701, 23.524], [-2.117, -1.743, 26.644], [-8.097, 0.226, 26.63], [-6.161, -3.639, 26.696], [-4.118, -7.376, 26.479], [-10.127, -5.444, 26.645], [-4.18, 2.051, 26.656], [-9.112, -2.609, 26.503], [-7.17, -6.462, 26.736], [-5.151, -10.226, 26.379], [-7.127, 3.065, 26.611], [-5.129, -0.816, 26.657], [-3.128, -4.541, 26.6]]}, "structure_relaxed_in_r2scan": {"lattice_angstrom": [[-8.029, 5.667, 0.0], [-4.015, -11.333, 0.0], [-3.751, -3.545, 46.398]], "species": ["Er", "Sb", "As", "Er", "Sb", "Er", "Sb", "Sb", "Er", "Sb", "Er", "Er", "Ga", "Er", "As", "As", "As", "As", "Ga", "Ga", "Ga", "Ga", "Al", "Al", "Al", "Al", "As", "As", "As", "As", "Al", "As", "As", "As", "As", "As", "As", "Ga", "Ga", "Ga", "Ga", "Ga", "Al", "Al", "Al", "Al", "Al", "As", "As", "As", "As", "As", "Ga", "As", "Ga", "As", "Ga", "As", "Ga", "As", "Ga", "As", "Al", "Al", "Al", "Al", "Al", "As", "As", "As", "As", "As", "Ga", "As", "Ga", "As", "Ga", "As", "Ga", "As", "Ga", "As", "Al", "Al", "Al", "Al", "Al", "As", "As", "As", "As", "As", "Ga", "As", "Ga", "As", "Ga", "As", "Ga", "As", "Ga", "As", "Al", "Al", "Al", "Al", "Al", "As", "As", "As", "As", "As", "Ga", "As", "Ga", "As", "Ga", "As", "Ga", "As", "Ga", "As", "As", "As", "As", "As", "As", "Al", "Al", "Al", "Al", "Al", "Ga", "Ga", "Ga", "As", "Ga", "Ga", "As", "As", "As", "As", "Al", "As", "As", "Al", "As", "Al", "As", "Al", "Al", "As", "Ga", "Ga", "As", "As", "Ga", "As", "As", "As", "Er", "Ga", "Ga", "Ga", "Sb", "Er", "Er", "Er", "Sb", "Er", "Er", "Er", "Sb", "Sb", "Sb", "Sb", "Er", "Er", "Er", "Er", "Er", "Er", "Sb", "Sb", "Sb", "Sb", "Sb", "Sb", "Er", "Er", "Er", "Er", "Er", "Er", "Sb", "Sb", "Sb", "Sb", "Sb", "Sb", "Er", "Er", "Er", "Er", "Er", "Er", "Sb", "Sb", "Sb", "Sb", "Sb", "Sb"], "cartesian_positions_angstrom": [[-9.528, -1.048, -17.207], [-8.377, 1.836, -16.995], [-10.405, -3.782, -16.893], [-5.357, 1.085, -16.9], [-2.445, -0.223, -16.637], [-7.258, 4.729, -16.819], [-4.41, -5.884, -16.747], [-8.256, -7.462, -16.672], [-5.35, -8.687, -16.709], [-6.532, -1.702, -16.73], [-7.46, -4.576, -16.712], [-3.392, -3.044, -16.556], [-9.995, -4.391, -14.484], [-7.852, 0.062, -14.4], [-2.153, -4.06, -14.116], [-5.688, 1.595, -14.118], [-6.085, -4.26, -14.113], [-5.799, -9.556, -13.952], [-8.021, -5.78, -13.998], [-8.048, 5.807, -13.836], [-4.052, -5.51, -13.878], [-3.662, 0.273, -13.922], [-10.072, -2.934, -12.217], [-6.092, -2.837, -12.108], [-2.067, -2.86, -12.03], [-5.988, 2.825, -12.048], [-4.022, -1.402, -12.116], [-3.948, -7.068, -11.999], [-8.048, 4.191, -12.018], [-8.095, -1.47, -12.081], [-5.965, -8.393, -11.882], [-8.031, -7.078, -11.959], [-10.064, -4.236, -10.098], [-5.985, -4.213, -10.058], [-6.05, 1.396, -10.053], [-1.98, -4.234, -10.006], [-2.01, 1.395, -9.995], [-8.022, 5.646, -10.016], [-8.054, -0.054, -10.062], [-3.974, -5.632, -10.012], [-4.036, -0.003, -10.074], [-8.023, -5.59, -10.013], [-10.045, -2.84, -8.056], [-6.018, 2.822, -8.044], [-6.014, -2.829, -8.035], [-2.002, -2.821, -8.018], [-6.027, -8.497, -8.019], [-8.032, -7.075, -8.04], [-4.017, -7.087, -8.028], [-8.018, 4.239, -8.01], [-4.013, -1.411, -8.042], [-8.033, -1.432, -8.026], [-8.029, -5.667, -6.022], [-6.022, 1.422, -6.022], [-8.029, 0.0, -6.022], [-10.037, -4.245, -6.022], [-4.015, -5.667, -6.022], [-6.022, -9.911, -6.022], [-4.015, 0.0, -6.022], [-6.022, -4.245, -6.022], [0.0, 0.0, -6.022], [-2.007, -4.245, -6.022], [-6.022, 2.833, -4.015], [-10.037, -2.833, -4.015], [-6.022, -8.5, -4.015], [-6.022, -2.833, -4.015], [-2.007, -2.833, -4.015], [-8.029, -7.089, -4.015], [-8.029, -1.422, -4.015], [-4.015, -7.089, -4.015], [-4.015, -1.422, -4.015], [-8.029, 4.245, -4.015], [-8.029, -5.667, -2.007], [-6.022, 1.422, -2.007], [-8.029, 0.0, -2.007], [-10.037, -4.245, -2.007], [-4.015, -5.667, -2.007], [-6.022, -9.911, -2.007], [-4.015, 0.0, -2.007], [-6.022, -4.245, -2.007], [0.0, 0.0, -2.007], [-2.007, -4.245, -2.007], [-6.022, 2.833, 0.0], [-10.037, -2.833, 0.0], [-6.022, -8.5, 0.0], [-6.022, -2.833, 0.0], [-2.007, -2.833, 0.0], [-8.029, -7.089, 0.0], [-8.029, -1.422, 0.0], [-4.015, -7.089, 0.0], [-4.015, -1.422, 0.0], [-8.029, 4.245, 0.0], [-8.029, -5.667, 2.007], [-6.022, 1.422, 2.007], [-8.029, 0.0, 2.007], [-10.037, -4.245, 2.007], [-4.015, -5.667, 2.007], [-6.022, -9.911, 2.007], [-4.015, 0.0, 2.007], [-6.022, -4.245, 2.007], [0.0, 0.0, 2.007], [-2.007, -4.245, 2.007], [-6.022, 2.833, 4.015], [-10.037, -2.833, 4.015], [-6.022, -8.5, 4.015], [-6.022, -2.833, 4.015], [-2.007, -2.833, 4.015], [-8.029, -7.089, 4.015], [-8.029, -1.422, 4.015], [-4.015, -7.089, 4.015], [-4.015, -1.422, 4.015], [-8.029, 4.245, 4.015], [-8.029, -5.667, 6.022], [-6.022, 1.422, 6.022], [-8.029, 0.0, 6.022], [-10.037, -4.245, 6.022], [-4.015, -5.667, 6.022], [-6.022, -9.911, 6.022], [-4.015, 0.0, 6.022], [-6.022, -4.245, 6.022], [0.0, 0.0, 6.022], [-2.007, -4.245, 6.022], [-4.024, -7.117, 8.0], [-8.044, -7.088, 8.002], [-8.028, 4.264, 8.049], [-4.017, -1.402, 8.048], [-8.022, -1.419, 8.066], [-2.01, -2.82, 8.018], [-6.045, -8.499, 8.022], [-6.01, -2.829, 8.025], [-6.035, 2.827, 8.044], [-10.027, -2.844, 8.054], [-8.017, -5.624, 9.963], [-4.06, -5.722, 10.004], [-8.067, 5.699, 10.062], [-2.021, -4.343, 9.956], [-4.021, -0.004, 10.09], [-7.99, -0.024, 10.118], [-2.037, 1.436, 10.032], [-6.015, -4.213, 10.04], [-6.031, 1.442, 10.081], [-10.026, -4.228, 10.09], [-2.082, -2.869, 11.847], [-8.047, -7.068, 11.92], [-3.979, -7.255, 11.977], [-6.127, 2.976, 12.013], [-8.158, 4.345, 12.098], [-6.083, -8.555, 12.076], [-4.016, -1.346, 12.149], [-5.963, -2.855, 12.118], [-9.895, -2.865, 12.164], [-7.943, -1.326, 12.24], [-4.1, -5.442, 13.5], [-7.902, -5.685, 13.945], [-2.161, -4.13, 14.071], [-5.967, -4.21, 14.159], [-8.068, 0.313, 14.22], [-6.245, 2.07, 14.274], [-2.215, 1.627, 14.259], [-9.71, -4.033, 14.313], [-2.067, -1.226, 14.394], [-4.507, 0.301, 14.611], [-11.492, -5.659, 14.662], [-7.896, -8.043, 15.085], [-8.125, 0.023, 16.99], [-9.22, -2.81, 17.123], [-3.163, -4.51, 17.108], [-7.097, 2.929, 17.205], [-4.162, -7.32, 17.062], [-5.109, -10.155, 17.166], [-5.093, -0.849, 17.422], [-7.147, -6.382, 17.545], [-6.162, -3.592, 17.436], [-2.076, -1.695, 17.34], [-10.153, -5.615, 17.429], [-4.119, 2.039, 17.492], [-4.094, -7.368, 20.255], [-10.18, -5.505, 20.44], [-4.137, 2.089, 20.501], [-2.096, -1.712, 20.406], [-8.158, 0.15, 20.359], [-6.135, -3.592, 20.469], [-7.162, 2.968, 20.354], [-5.126, -0.751, 20.436], [-3.088, -4.543, 20.281], [-9.163, -2.667, 20.296], [-7.133, -6.428, 20.513], [-5.137, -10.194, 20.287], [-5.134, -10.203, 23.326], [-7.146, 3.015, 23.464], [-5.136, -0.774, 23.511], [-3.116, -4.54, 23.412], [-9.149, -2.649, 23.402], [-7.145, -6.437, 23.559], [-8.14, 0.182, 23.454], [-6.126, -3.612, 23.52], [-4.126, -7.365, 23.37], [-10.16, -5.48, 23.49], [-4.144, 2.06, 23.528], [-2.124, -1.708, 23.476], [-2.12, -1.736, 26.567], [-8.09, 0.22, 26.569], [-6.182, -3.635, 26.598], [-4.136, -7.37, 26.415], [-10.134, -5.448, 26.571], [-4.185, 2.06, 26.574], [-9.118, -2.607, 26.466], [-7.173, -6.465, 26.648], [-5.163, -10.217, 26.33], [-7.137, 3.061, 26.568], [-5.134, -0.816, 26.596], [-3.123, -4.54, 26.552]]}}], "notes_on_the_results": {"notes": ["in cells 1 and 2 the two interfaces together are rich in the semiconductor's anions, as the search could choose among a face's endings and add atoms; a real contact with fewer to draw on could have another barrier", "in 1 of its 3 cells the two crystals have mixed, so the interface isn't abrupt: the barrier there is that of the mixed layer found, and not of the contact's own crystal and face, and the interface energy includes the heat of that reaction, as far as this thin cell and short search let it go", "the search could add or remove atoms at the chemical potentials given, as if from a reservoir, and the interface energy includes what that gained; had the two crystals been their only source, with pure elements left over or the alloy's proportions shifted, the same cells would give 1.31 J/m², or less if those elements reacted in turn"]}, "run_times": ["structure search with the learned potential PET-MAD, 3 runs (134 to 212 atoms): 335 to 750 s each on 16 vCPUs (AMD EPYC, Intel Xeon).", "r²SCAN relaxation in our DFT code, 2 runs (134 to 145 atoms): 129 to 199 s each on 16 vCPUs (AMD EPYC).", "r²SCAN single point in our DFT code (145 atoms): 846 s on 16 vCPUs (AMD EPYC).", "r²SCAN single point in our DFT code (134 atoms): 164 s on 16 vCPUs (AMD EPYC).", "r²SCAN relaxation in our DFT code (212 atoms): 282 s on 60 vCPUs (AMD EPYC).", "r²SCAN single point in our DFT code (212 atoms): 265 s on 60 vCPUs (AMD EPYC)."]}